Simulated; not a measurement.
{"formula": "Ag2AuIn", "space_group": "F-43m", "property": "Mössbauer parameters", "of": {"nucleus": "197Au"}, "method": {"name": "r²SCAN", "program": "dft", "known_error": "In our tests on ten salts, and no alloy, its splittings missed the measured ones by 0.4 mm/s on average, and by as much where they were small."}, "notes": ["The parameters are for atoms at rest. They are calculated with harder PAW data than usual. Velocities are for the γ ray of 77.3 keV.", "The values leave out spin–orbit coupling."], "values": {"sites": {"Au": {"isomer_shift_mm_per_s": null, "quadrupole_splitting_mm_per_s": 0}}}, "structure": {"cell": {"a": 6.651}, "sites": [["Ag", "4a", 0, 0, 0], ["Ag", "4c", 0.25, 0.25, 0.25], ["Au", "4b", 0.5, 0.5, 0.5], ["In", "4d", 0.75, 0.75, 0.75]], "relaxed_in": "r²SCAN", "starting_structure": "a calculated one from the Open Quantum Materials Database"}, "ground_state": {"method": "r²SCAN", "program": "dft", "energy_above_hull_meV_per_atom": 36, "magnetic_order": "none"}, "notes_on_the_results": {"notes": ["At Au the isomer shift comes out as +1.93 mm/s.", "By Löwdin's projections, Au's d orbitals hold 9.72 electrons. These counts move charge from anions to cations, so they compare only between sites with like neighbours, and to about 0.03 electron.", "The isomer shift is against a source in Pt, from the density at the nucleus by a straight line that is fitted to the measured shifts of 12 sites. It misses those by nearly a fifth of their range, so the shift isn't given as a value.", "The remaining notes are on the crystal's structure and ground state.", "Another structure of this formula, one from Alexandria in space group Immm, lies 8 meV per atom below the crystal."]}, "run_times": {"this_property": ["r²SCAN single point with electric field gradients, 2 runs (4 atoms, 800 eV cutoff): 59 s (5,488 k-points) and 87 s (24×24×24 k-mesh) on 4 vCPUs (Intel Xeon).", "r²SCAN single point (4 atoms, 14×14×14 k-mesh): 22 s on 4 vCPUs (Intel Xeon).", "Together these used 11 vCPU-minutes."]}}